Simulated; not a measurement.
{"formula": "Mg2Pt9Ga", "space_group": "P4/mmm", "property": "plasma frequency and Fermi velocity", "method": {"name": "r²SCAN", "program": "The DFT code and BoltzTraP2 26.3.1", "known_error": "In our tests on 28 metals, its plasma frequencies missed the measured ones by 13% in the median and were mostly too high, most of all in the magnets Fe and FeSn, at 1.7 and 2.6 times the measured."}, "notes": ["BoltzTraP2 interpolated the bands from 728 irreducible k-points. The sums over the Fermi surface are at 300 K, without spin–orbit coupling. The plasma frequency is Drude's, unscreened. All electrons are taken to have one mean free path λ, which isn't calculated. Correlations that make electrons heavier are left out."], "values": {"plasma_frequency_eV": 5.11, "rms_fermi_velocity_1e5_m_per_s": 4.36, "resistivity_times_mean_free_path_1e-16_ohm_m2": 9.02, "lowest_plasma_frequency_eV": 4.47, "highest_plasma_frequency_eV": 5.41, "resistivity_times_mean_free_path_along_best_axis_1e-16_ohm_m2": 8.03, "resistivity_times_mean_free_path_along_worst_axis_1e-16_ohm_m2": 12.0}, "structure": {"cell": {"a": 3.922, "c": 11.762}, "sites": [["Mg", "2g", 0, 0, 0.3327], ["Pt", "1c", 0.5, 0.5, 0], ["Pt", "2e", 0, 0.5, 0.5], ["Pt", "2h", 0.5, 0.5, 0.3326], ["Pt", "4i", 0, 0.5, 0.1647], ["Ga", "1a", 0, 0, 0]], "relaxed_in": "r²SCAN", "starting_structure": "a calculated one from the Alexandria database"}, "ground_state": {"method": "r²SCAN", "program": "dft", "energy_above_hull_meV_per_atom": 7, "magnetic_order": "none"}, "notes_on_the_results": {"notes": ["The plasma frequency is 5.41 eV in the ab plane and 4.47 along c, with a root mean square of 5.11. On their own k-mesh, these sums have 0.79 states per eV and atom at the Fermi level.", "The resistivity times λ is 8.03 × 10⁻¹⁶ Ω m² in the ab plane and 12.0 along c, with a harmonic mean of 9.02."]}, "run_times": {"this_property": ["r²SCAN single point with band energies (12 atoms, 256 k-points, bands at 56 k-points): 22 s on 4 vCPUs (AMD EPYC).", "r²SCAN single point with band energies, 6 runs (12 atoms, 256 k-points): from 12 s (bands at 300 k-points) to 27 s (bands at 320 k-points) on 16 vCPUs (AMD EPYC), summing to 2.1 min.", "BoltzTraP2, band interpolation and Boltzmann transport, 4 runs (12 atoms): from 7 s (11 bands, 56 irreducible k-points) to 14 s (11 bands, 728 irreducible k-points) on 4 vCPUs (AMD EPYC), summing to 38 s.", "Together these used 38 vCPU-minutes."]}}